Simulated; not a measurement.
{"formula": "Hf4FeCu", "space_group": "P4/mmm", "property": "electric field gradients and quadrupole couplings", "method": {"name": "r²SCAN", "program": "dft", "known_error": "In our tests on 74 crystals, none a known magnet or with a U, 83 quadrupole couplings lay typically 10% from the measured ones, but small ones can be far off, and in four salts with nearly degenerate d orbitals Fe's Mössbauer splittings were mostly 1.6 to 3 times too large."}, "notes": ["The gradients are for atoms at rest. Vzz is the tensor's principal value of largest size. A coupling is the size of eQVzz/h, for the isotope's tabulated quadrupole moment Q (Stone, IAEA, INDC(NDS)-0833, 2021). A site's number counts its element's sites in the structure's order.", "Spin–orbit coupling is left out, which can move the gradients at and beside Hf. In our tests it moved some heavy elements' by next to nothing, and Bi's in Bi₂Se₃ by over half.", "The gradients are those of the magnetic state, whose order, uneven filling of the orbitals or slight distortion can give a site a gradient or an asymmetry that the structure's symmetry forbids. Where it makes a site's atoms differ, the largest is given. An NQR line leaves out the hyperfine field of that order, which would split it.", "The remaining notes are on the crystal's structure and ground state.", "r²SCAN puts the magnetic metals Cr, Fe and Co too low in energy beside many of their compounds, so one that has been made can seem unstable, most of all where that element is among its competing phases.", "r²SCAN can give a metal moments that are too large, or that the real one lacks, and can choose the wrong order."], "caution": "Some of these results are doubtful; see the notes after them.", "values": {"sites": {"Hf1": {"Vzz_1e21_V_per_m2": 3.47, "asymmetry": 0.0, "isotope": "177Hf", "quadrupole_coupling_size_MHz": 283, "highest_NQR_line_MHz": 60.6}, "Hf2": {"Vzz_1e21_V_per_m2": 2.33, "asymmetry": 0.0, "isotope": "177Hf", "quadrupole_coupling_size_MHz": 189, "highest_NQR_line_MHz": 40.6}, "Fe": {"Vzz_1e21_V_per_m2": -0.35, "asymmetry": 0.0}, "Cu": {"Vzz_1e21_V_per_m2": -2.96, "asymmetry": 0.0, "Vzz_axis": "along c", "isotope": "63Cu", "quadrupole_coupling_size_MHz": 15.7, "highest_NQR_line_MHz": 7.86}}}, "structure": {"cell": {"a": 3.179, "c": 10.767}, "sites": [["Hf", "2g", 0, 0, 0.3401], ["Hf", "2h", 0.5, 0.5, 0.144], ["Fe", "1a", 0, 0, 0], ["Cu", "1d", 0.5, 0.5, 0.5]], "relaxed_in": "r²SCAN", "starting_structure": "a calculated one from the Alexandria database"}, "ground_state": {"method": "r²SCAN", "program": "dft", "energy_above_hull_meV_per_atom": 70, "magnetic_order": "antiferromagnetic", "kind_of_order_is_decided_in_this_method": false}, "notes_on_the_results": {"notes": ["By Löwdin's projections, Cu's d orbitals hold 9.66 electrons, and dxy + dx²−y² − (dxz + dyz)/2 − dz² is −0.02, with z along the axis of Vzz. These counts move charge from anions to cations, so they compare only between sites with like neighbours, and to about 0.03 electron. A positive imbalance makes Vzz more positive, but uneven p orbitals, which aren't counted, often outweigh it.", "At Hf1, Hf2 and Fe, a coarser mesh of k-points may change the gradient by up to a quarter, or by 0.04 × 10²¹ V/m² where it is small.", "The remaining notes are on the crystal's structure and ground state.", "The magnetic order is undecided, since the lowest states are too close to rank with confidence."]}, "run_times": {"this_property": ["r²SCAN single point with electric field gradients, 2 runs (12 atoms, spin-polarised): 39 s (484 k-points) and 64 s (800 k-points) on 16 vCPUs (AMD EPYC).", "r²SCAN single point (12 atoms, 512 k-points, spin-polarised): 47 s on 16 vCPUs (AMD EPYC).", "Together these used 40 vCPU-minutes."]}}